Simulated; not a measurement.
{"film": "amorphous In₂O₃", "defect": "one F in place of an O", "series": "F atoms in place of O in amorphous In₂O₃, from site to site", "method": "Plane-wave PAW DFT in our DFT code, at the one k-point (¼, ¼, ¼) and at the film's own fixed lattice. r²SCAN found the structures, with the middle of a smooth cutoff at 330 eV in the searches and then at 540 eV. HSE06, DD-PBE0 and HISS are single points at those structures, at 510 eV. DD-PBE0 has 1/ε∞ = 0.243 of exact exchange, by the film's calculated ε∞, and HISS is a double range-separated hybrid. An even number of electrons was relaxed without spin, and then tested for a lower magnetic state in r²SCAN, but not in the hybrids. \"HSE06, relaxed\" is no single point, but has each structure converged again in HSE06. At each charge DFT relaxed starting structures about the site. Where a first round of those gave a form of the wanted sort, with an even number of electrons, a learned potential proposed more. The lowest form of that sort was taken, which needn't be the lowest in the cell. Where hops were searched, it then settled, step by step, into any lower minimum that it reaches with its charge kept, either over less than 0.2 eV or, if that minimum is no hop away, by a way no higher than its lowest hop. The film wasn't annealed about it. At +1 it's the ion F⁻ at the chosen O's site, or within 2.5 Å of it. At −1, r²SCAN searched for a form that traps two further electrons on metals, of which one lies within 4.2 Å of that site or of the ion. Where there is none, or the level (+1/−1) lies over the conduction edge, it's a shallow donor as far as this search shows, and any such trap is at most metastable. Its starts had the ion at or beside its site, so that form and level are for an ion that has had no time to diffuse away. Parting into a neutral vacancy and a distant ion is often lower, and is estimated apart, where both were calculated. That adds the vacancy's formation energy to that of the added ion that is its cell's lowest in r²SCAN, with no interaction or barrier. Charge 0 wasn't searched, since all three traps of one electron that we tested gave it to the band in a larger cell. A formation energy has the Fermi level at the same method's conduction edge, counts F from ½F₂ and O from ½O₂ at rest, and has Kumagai and Oba's correction for a charge's images. A level (q/q′) is the Fermi level at which those charges' lowest forms tie. Unless they say otherwise, levels are counted from the same method's conduction edge in the perfect cell, with its atoms at rest, so a positive one is in the band. The valence edge is that cell's highest filled level, and a level under it means that the holes would rather be in the band. Two charges' forms may lie at different places, and what is calculated from both then includes the energy of that move. The edges are from a 2×2×2 mesh through Γ. Electrons that spread over more than a quarter of the atoms are the band's, and give no value. Atoms' charges and spins, lengths and harmonic wavenumbers are r²SCAN's, the last with all but the defect's own atoms held. A free energy adds the ideal gases, those atoms' modes and an O₂'s spin states, less the chosen O's three modes for each O of the film that those atoms include or replace, and no other change in the film's vibrations or edges. To see whether the glass itself had relaxed, each of r²SCAN's forms was undone and relaxed, which can miss a gain. A form one hop away wasn't, and may include one. It's the end of a hop that was recorded, and others may end lower. In, Ga and Zn count as bonded to O, F or N within 2.65, 2.35 and 2.5 Å, and to Cl within 0.35 more. Two anions are bonded within 2.1 Å, or 2.3 with Cl. A metal's count of O leaves out an added O₂. Its bond to O is broken or made if it passes that length by 0.15 Å on both sides. Coordinates are in Å from the middle of the defect's anions, or from the O that has most of a lone hole, as are a form's distances to the chosen site and to other forms. The film's change leaves out any atom that is added or taken out, with its bonds.", "film's_making": "The film is modelled by 7 cubic, periodic and stoichiometric cells of 180 atoms, with no surface and no hydrogen of their own. A learned potential cooled each from a melt, at 30 K/ps from 1,900 to 700 K, at no pressure. Most compositions were cooled more slowly, but those like this one then tend to crystallise. 5 more of this film's cells were dropped for beginning to crystallise. r²SCAN relaxed the cells to zero pressure, though a cube keeps a shear stress of about 1 GPa, and aged them: it put a vacancy (neutral, and +2) or a proton at each O, or a hydride beside each metal atom, relaxed, undid that and relaxed again, and kept any form that was over 0.04 eV lower with no O–O or metal–metal bond. A wider search can still find lower ones. A sputtered or ALD film isn't made so, and its structure may differ.", "known_errors": "At 30 sites of ten such defects in three compositions, r²SCAN's search was repeated with up to twice the starts and other random shakes. Of their 55 forms, 51 kept their energy within 0.05 eV. The other four differed by 0.3 to 0.5 eV (20 to 35% of r²SCAN's mean gap), two each way, so a search can miss a lower form. The two that fell were among the five traps beside F or Cl, so the level (+1/−1) may well be too high, there by 0.15 eV. In cells four times as large, relaxed again in r²SCAN at the lower cutoff and with no new search, 55 formation energies moved by 0.13 eV, and 39 levels by 0.12 (root mean squares; both about 9% of that gap). Those of charged added O, of two holes and of two trapped electrons moved by up to 0.5. At the same structures, 16 r²SCAN levels differed in VASP by 0.04 eV, and 47 formation energies by 0.08 (root mean squares; 3 and 6% of that gap). From each method's conduction edge, 27 two-electron levels of added O, and of N, F or Cl in an O's place, lay on average 0.60 eV higher in r²SCAN than in the RPA with G₀W₀'s edge, and 0.42 higher in HSE06 (20 and 14% of G₀W₀'s gap). DD-PBE0's and HISS's differed from the RPA's by 2 and 4% of it (root mean squares).", "lab_check": "No energy or level of this defect in an amorphous film was compared with a measurement, so those and their trends with composition are unchecked. In crystals, the enthalpies of making ZnF₂ and GaF₃ from their metals' oxides and F₂, with O₂ given off, were compared with measured ones, at 298 K and with r²SCAN's harmonic modes. HSE06's were 2.5% off (0.05 eV for each F; a root mean square), within our bar of 0.2 eV, r²SCAN's and DD-PBE0's 3%, and HISS's 6%. In crystalline In₂O₃ and ZnO, r²SCAN's search found no form that traps further electrons. That agrees with measured films of In₂O₃ and (Mg,Zn)O, in which F is a shallow donor, though most of their F gives no carrier. HSE06's gap of amorphous InGaZnO₄ is 21% under measured ones, and DD-PBE0's and HISS's are 8 to 9% over.", "cell": {"atoms": "In72 O108", "side_Å": 13.44, "film's_density_g/cm³": 6.77}, "site": "cell 4, site 148 (In4), an O that was chosen at random, apart from its cell's others", "that_O_in_the_perfect_film": {"its_metals_(and_how_many_O_each_has)": "In at 2.05 Å (6 O), In at 2.11 Å (6 O), In at 2.20 Å (6 O), In at 2.23 Å (6 O)", "Bader_charge_e": -1.3, "electron's_potential_energy_over_the_mean_at_O_eV": -0.08, "atoms_within_3.5_Å_of_it_xyz": "O 0.00 0.00 0.00; In 1.43 -1.24 -0.79; In -0.40 1.10 1.76; In 0.28 1.75 -1.31; In -1.76 -0.86 -1.06; O 0.96 0.12 -2.59; O -1.74 0.99 -1.98; O -0.53 2.75 0.36; O -2.44 0.77 1.29; O -0.33 -2.54 -1.48; O -2.19 -2.12 0.54; O 1.33 -2.92 0.52; O -0.01 -0.23 3.28; O 2.20 2.39 -0.76; O 1.40 2.12 2.37"}, "cell's_gap_eV": {"r²SCAN": 0.99, "HSE06": 1.93, "DD-PBE0": 2.55, "HISS": 2.83, "HSE06, relaxed": 2.04}, "calculated_static_permittivity_in_the_correction": 15.9, "charges": [{"charge": "+1", "starting_structures": "22, of which 1 went to another place or bonding", "it_is": "a fluoride ion", "its_anions": [{"atom": "F", "its_metals_(and_how_many_O_each_has)": "In at 2.13 Å (5 O), In at 2.21 Å (5 O), In at 2.36 Å (5 O), In at 2.57 Å (5 O)", "Bader_charge_e": -0.81}], "from_the_chosen_site_Å": 0.17, "film's_change": {"furthest_move": "O by 0.34 Å", "bonds_made": "1 In–O"}, "atoms_within_3.5_Å_xyz": "F 0.00 0.00 0.00; In 1.37 -1.27 -1.03; In -0.54 1.23 1.76; In 0.24 1.84 -1.46; In -2.01 -0.90 -1.33; O -0.73 2.67 0.19; O 0.92 0.14 -2.64; O -1.71 0.98 -2.06; O -2.51 0.74 1.16; O -0.44 -2.41 -1.65; O -2.27 -2.10 0.34; O 1.23 -2.84 0.36; O -0.06 -0.23 3.11; O 2.14 2.39 -0.84; O 1.33 2.16 2.22; O 2.74 -0.62 1.91; O 3.34 -0.50 -0.79", "its_own_atoms'_wavenumbers_cm⁻¹": [439, 256, 178], "formation_energy_eV": {"r²SCAN": -1.59, "HSE06": -1.47, "DD-PBE0": -1.19, "HISS": -1.16, "HSE06, relaxed": -1.42}, "of_which_the_images'_correction_in_r²SCAN_eV": 0.08, "to_add_for_a_free_energy_eV": {"against": "1 bar of F₂ and 0.2 bar of O₂", "100 °C": -0.07, "250 °C": -0.1}}, {"charge": "−1", "starting_structures": "40, of which 28 shared their charge with a band, or had no bond to hold it", "it_is": "a fluoride ion, with two electrons trapped near it", "its_anions": [{"atom": "F", "its_metals_(and_how_many_O_each_has)": "In at 2.16 Å (4 O), In at 2.16 Å (6 O)", "Bader_charge_e": -0.81}], "trapped_electrons": {"of_the_highest_filled_level": "In with 4 O has 17% (and gains 0.60 e), In with 5 O has 15% (and gains 0.51 e)", "closest_of_those_metals": "In–In at 3.08 Å, against 3.92 in the perfect film"}, "from_the_chosen_site_Å": 3.52, "film's_change": {"furthest_move": "In by 0.59 Å", "move_over_0.5_Å": "1 In", "bonds_broken": "1 In–O", "bonds_made": "2 In–O"}, "atoms_within_3.5_Å_xyz": "F 0.00 0.00 0.00; In -0.76 1.05 1.73; In -0.17 -1.13 -1.84; O 2.05 -0.45 1.61; O -0.05 -2.66 -0.30; O -1.78 0.44 -1.96; O 0.50 2.52 0.96; O 1.89 -0.45 -1.99; In 0.89 -2.15 1.59; In 2.85 -0.16 -0.21; O -0.76 -0.94 2.67; O -2.76 0.75 1.01; In 0.38 3.24 -0.98", "its_own_atoms'_wavenumbers_cm⁻¹": [423, 225, 182], "trapped_electrons'_Kohn–Sham_level_from_the_conduction_edge_eV": {"r²SCAN": -0.2, "HSE06": -0.7, "DD-PBE0": -1.3, "HISS": -1.24, "HSE06, relaxed": -0.79}, "formation_energy_eV": {"r²SCAN": 0.96, "HSE06": 0.84, "DD-PBE0": 0.56, "HISS": 0.63, "HSE06, relaxed": 0.8}, "of_which_the_images'_correction_in_r²SCAN_eV": 0.07, "to_add_for_a_free_energy_eV": {"against": "1 bar of F₂ and 0.2 bar of O₂", "100 °C": -0.08}}], "between_the_charges'_forms_in_r²SCAN_Å": {"+1 and −1": 3.4}, "levels_from_the_conduction_edge_eV": {"(+1/−1)": {"r²SCAN": 1.27, "HSE06": 1.16, "DD-PBE0": 0.88, "HISS": 0.9, "HSE06, relaxed": 1.11}}, "stablest_of_these_charges_at_the_conduction_edge,_before_any_hop": {"r²SCAN": "+1", "HSE06": "+1", "DD-PBE0": "+1", "HISS": "+1", "HSE06, relaxed": "+1"}, "those_methods_agree_on_it": true, "formation_energy_of_this_site's_bare_vacancy,_before_any_settling_elsewhere,_by_charge_eV": {"+2": {"r²SCAN": 3.05, "HSE06": 3.06, "DD-PBE0": 3.63, "HISS": 4.15, "HSE06, relaxed": 3.14}, "0": {"r²SCAN": 3.57, "HSE06": 3.32, "DD-PBE0": 3.33, "HISS": 3.79, "HSE06, relaxed": 3.32}}, "energy_of_filling_it_from_½F₂,_with_electrons_at_the_conduction_edge_eV": {"from charge 0 to +1": {"r²SCAN": -5.16, "HSE06": -4.79, "DD-PBE0": -4.52, "HISS": -4.94, "HSE06, relaxed": -4.74}, "from charge +2 to +1": {"r²SCAN": -4.64, "HSE06": -4.53, "DD-PBE0": -4.82, "HISS": -5.31, "HSE06, relaxed": -4.56}}, "if_it_parts_into_that_vacancy_and_a_distant_ion": {"added_ions_compared_in_this_cell": 2, "formation_energy_of_the_lowest_at_−1_eV": {"r²SCAN": -2.67, "HSE06": -2.52, "DD-PBE0": -2.8, "HISS": -3.18, "HSE06, relaxed": -2.53}, "its_sum_with_the_neutral_vacancy's_eV": {"r²SCAN": 0.9, "HSE06": 0.8, "DD-PBE0": 0.52, "HISS": 0.61, "HSE06, relaxed": 0.79}, "that_sum_over_the_searched_form_at_−1_eV": {"r²SCAN": -0.06, "HSE06": -0.04, "DD-PBE0": -0.04, "HISS": -0.03, "HSE06, relaxed": -0.01}, "level_(+1/−1)_with_that_sum,_from_the_conduction_edge_eV": {"r²SCAN": 1.24, "HSE06": 1.13, "DD-PBE0": 0.86, "HISS": 0.88, "HSE06, relaxed": 1.11}}, "notes": ["At charge −1 the ion lies 3.5 Å from its site, so that form may be better seen as an added ion near a neutral vacancy.", "At charge −1, in r²SCAN, the highest filled level lies over the conduction edge or within 0.3 eV of it, so in a larger cell the band may take its electrons.", "In r²SCAN, HSE06, DD-PBE0, HISS and relaxed HSE06 it's a shallow donor here, unless the ion can leave its site behind, and this form at −1 is at most metastable."], "note_on_the_runs": "A run of rough relaxations has up to four, with the time of all and the steps of the longest.", "run_times": ["rough r²SCAN relaxations of a search, in our DFT code, 27 runs (180 atoms): 99 to 2,523 s each on 4 vCPUs (AMD EPYC, Intel Xeon).", "relaxations with a learned potential, and not DFT (180 atoms): 5 s on one shared H100.", "r²SCAN relaxation and single point, in our DFT code, 2 runs (180 atoms): 609 to 778 s each on 8 vCPUs (Intel Xeon).", "single points in HSE06, DD-PBE0, HISS, with the search for lower states, in our DFT code, 2 runs (180 atoms): 52 to 58 s each on one H100.", "HSE06 relaxation and single point, in our DFT code, 2 runs (180 atoms): 23 to 27 s each on one H100.", "r²SCAN force constants by finite differences, in our DFT code, 3 runs (180 atoms): 264 to 612 s each on 8 vCPUs (AMD EPYC, Intel Xeon).", "the molecule F₂ in each method, with its modes, in our DFT code (2 atoms): 136 s on 8 vCPUs (AMD EPYC).", "the molecule O₂ in each method, in our DFT code (2 atoms): 53 s on one H200.", "single point with r²SCAN, then GW, in our DFT code (180 atoms): 60 s on one H100.", "rough r²SCAN relaxations of a search, in our DFT code (180 atoms): 16 s on one H200.", "r²SCAN relaxation and single point, in our DFT code (180 atoms): 17 s on one H200.", "single points in HSE06, DD-PBE0, HISS, with the search for lower states, in our DFT code (180 atoms): 40 s on one H200.", "HSE06 relaxation and single point, in our DFT code (180 atoms): 30 s on one H200.", "single points in r²SCAN, HSE06, DD-PBE0, HISS, with the search for lower states, in our DFT code (180 atoms): 139 s on one H200.", "single points in HSE06, with the search for lower states, in our DFT code (180 atoms): 42 s on one H200."]}